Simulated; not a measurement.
{"formula": "LaCu6Ga4", "space_group": "P-6m2", "property": "plasma frequency and Fermi velocity", "method": {"name": "r²SCAN", "program": "The DFT code and BoltzTraP2 26.3.1", "known_error": "In our tests on 28 metals, its plasma frequencies missed the measured ones by 13% in the median and were mostly too high, most of all in the magnets Fe and FeSn, at 1.7 and 2.6 times the measured."}, "notes": ["BoltzTraP2 interpolated the bands from 126 irreducible k-points. The sums over the Fermi surface are at 300 K, without spin–orbit coupling. The plasma frequency is Drude's, unscreened. All electrons are taken to have one mean free path λ, which isn't calculated. Correlations that make electrons heavier are left out."], "values": {"plasma_frequency_eV": 5.12, "rms_fermi_velocity_1e5_m_per_s": 6.6, "resistivity_times_mean_free_path_1e-16_ohm_m2": 13.6, "lowest_plasma_frequency_eV": 4.72, "highest_plasma_frequency_eV": 5.84, "resistivity_times_mean_free_path_along_best_axis_1e-16_ohm_m2": 9.86, "resistivity_times_mean_free_path_along_worst_axis_1e-16_ohm_m2": 16.8}, "structure": {"cell": {"a": 6.893, "c": 4.079}, "sites": [["La", "1a", 0, 0, 0], ["Cu", "3j", 0.5405, 0.4595, 0], ["Cu", "3k", 0.2112, 0.7888, 0.5], ["Ga", "1c", "1/3", "2/3", 0], ["Ga", "3k", 0.8005, 0.1995, 0.5]], "relaxed_in": "r²SCAN", "starting_structure": "a calculated one from the Alexandria database"}, "ground_state": {"method": "r²SCAN", "program": "dft", "energy_above_hull_meV_per_atom": 73, "magnetic_order": "none"}, "notes_on_the_results": {"notes": ["The plasma frequency is 4.72 eV in the ab plane and 5.84 along c, with a root mean square of 5.12. On their own k-mesh, these sums have 0.35 states per eV and atom at the Fermi level.", "The resistivity times λ is 16.8 × 10⁻¹⁶ Ω m² in the ab plane and 9.86 along c, with a harmonic mean of 13.6."]}, "run_times": {"this_property": ["r²SCAN single point with band energies (11 atoms, 360 k-points, bands at 56 k-points): 37 s on 4 vCPUs (Intel Xeon).", "r²SCAN single point with band energies, 2 runs (11 atoms, 360 k-points): 10 s (bands at 126 k-points) and 94 s (bands at 320 k-points) on 16 vCPUs (Intel Xeon).", "BoltzTraP2, band interpolation and Boltzmann transport, 2 runs (11 atoms): 9 s (6 bands, 56 irreducible k-points) and 9 s (7 bands, 126 irreducible k-points) on 4 vCPUs (Intel Xeon).", "Together these used 31 vCPU-minutes."]}}